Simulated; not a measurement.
{"formula": "BiB3O6", "space_group": "Pca2_1", "property": "point defect", "of": {"defect": "Ge on B's site", "site": ["B", "4a", 0.0016, 0.8245, 0.0808]}, "method": {"name": "HSE06 supercell at one k-point, with the atoms held where r²SCAN left them after a search in PBEsol, and corrected for its size", "program": "VASP 6.6.1, with our DFT code for the band gap and the permittivities, and pydefect 0.10.1 for the correction"}, "notes": ["Only the nearest neighbours are listed, so longer bonds may be left out.", "In such a compound of Bi, HSE06's gap may be too wide as well as too narrow, and the levels' depths err with it.", "The remaining notes are on the crystal's structure and ground state.", "With spin–orbit coupling a gap in r²SCAN is usually too narrow, so it needn't be nearer the real one than the gap without."], "values": {"host_band_gap_eV": 5.37, "stable_charges": [1, -1], "transition_levels": [{"charges": "+1/-1", "above_valence_band_eV": 4.08, "below_conduction_band_eV": 1.29}]}, "structure": {"cell": {"a": 18.464, "b": 4.461, "c": 4.288}, "sites": [["Bi", "4a", 0.1622, 0.1548, 0], ["B", "4a", 0.0016, 0.8245, 0.0808], ["B", "4a", 0.0723, 0.6717, 0.5529], ["B", "4a", 0.2128, 0.634, 0.5298], ["O", "4a", 0.0181, 0.8722, 0.7263], ["O", "4a", 0.0602, 0.3617, 0.628], ["O", "4a", 0.0679, 0.7365, 0.2231], ["O", "4a", 0.1458, 0.7572, 0.6621], ["O", "4a", 0.2116, 0.3093, 0.5374], ["O", "4a", 0.2244, 0.7466, 0.2114]], "relaxed_in": "r²SCAN", "starting_structure": "a calculated one from the Materials Project"}, "ground_state": {"method": "r²SCAN", "program": "our DFT code", "energy_above_hull_meV_per_atom": 0, "magnetic_order": "none"}, "notes_on_the_results": {"notes": ["Charges from +1 to −1 were calculated, in a supercell of 160 atoms whose images lie 8.9 Å apart. There, at one mean-value k-point, away from Γ, VASP relaxed 14 defect structures with PBEsol, and then, with r²SCAN, the best at each charge that the defect held. A relaxation stops, often at its first step in the second functional, once it is predicted to gain under 4 meV more in the first or 8 meV in the second, and that gain is counted. One that runs out of steps may have up to 50 meV left. The size correction (after Kumagai and Oba) uses a static permittivity of 16 to 27 by axis. Of three sites it is on the one that is lowest at a charge of +1, by 0.09 and 0.51 eV in PBEsol. Its other charges were started only there, and on another site its levels may differ.", "VASP then ran HSE06 on four of the defect's structures and on the perfect cell, with the atoms held. Those are the states that were stable in r²SCAN or might become so, and the hybrid hasn't tested any other charge. The valence-band top is the perfect cell's highest level, moved by r²SCAN's step from its k-point to the true top, and the gap of 5.4 eV is HSE06's by our DFT code. These values leave out spin–orbit coupling, which narrows the ground state's gap by 1.05 eV.", "As the Fermi level rises through the gap, the defect's charge goes from +1 to −1. (+1/−1) lies 4.08 eV above the valence-band top and 1.29 eV below the conduction-band bottom. It takes more than one electron at once (negative U), and there the charge 0 lies 0.59 eV higher.", "Counting from the valence-band top, the study from r²SCAN's energies, in the same gap, has (+1/−1) at 4.07 eV.", "At a charge of +1, it has 4 O at 1.71 to 1.78 Å, where B had 4 O at 1.42 to 1.56 Å. At a charge of −1, it has 4 O at 1.81 to 1.89 Å, where B had 4 O at 1.42 to 1.56 Å, and lies 0.5 Å off the site, and one O atom has moved 0.9 Å away from the defect's site.", "The remaining notes are on the crystal's structure and ground state.", "Without spin–orbit coupling, a wide gap in r²SCAN of an oxide of Bi is typically within about 10% of the measured edge of absorption."], "on_the_method": {"known_error": "Twenty donors' levels were 0.13 eV from measured ones on average, but the eight deeper than 0.1 eV were 0.3 off and the worst 1.2."}}, "run_times": {"this_property": ["Our DFT code, r²SCAN single point (40 atoms, 30 k-points): 19 s on 4 vCPUs (AMD EPYC).", "Our DFT code, HSE06 single point with band energies (40 atoms, 18 k-points, bands at 5 k-points): 3.0 min on 16 vCPUs (AMD EPYC).", "Our DFT code, r²SCAN single point with band energies (40 atoms, 50 k-points, bands at 4 k-points): 15 s on 16 vCPUs (AMD EPYC).", "Our DFT code, r²SCAN DFPT Γ-point phonons, permittivity and Born charges with their ground state (40 atoms, 30 k-points, further k-points of its own for the field's response): 2.3 min on 16 vCPUs (AMD EPYC).", "pydefect, finite-size charge corrections, 26 runs: 2 to 13 s each on 4 vCPUs (AMD EPYC), summing to 1.9 min.", "Its runs, timed or not, include those on the perfect crystal, and the semilocal search for the defect's structures."]}}